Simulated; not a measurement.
{"formula": "Sn3O4", "space_group": "P4_2/mbc", "property": "band gap under pressure", "method": {"name": "r²SCAN, from cells of slightly less and more volume with the shape and atoms relaxed, at 0 K", "program": "dft", "known_error": "In our tests of r²SCAN on nine mostly stiff crystals without moments, the gap's dE/d ln V was on average 1.0 eV from the measured one and its dE/dP 7 meV per GPa, though a soft crystal's error per GPa can be many times that."}, "notes": ["The slopes leave out spin–orbit coupling, which can change them.", "The remaining notes are on the crystal's structure and ground state.", "The gap in r²SCAN is typically 20 to 30% too narrow, by our tests."], "caution": "Some of these results are doubtful; see the notes after them.", "values": {"gap_slope_with_pressure_meV_per_GPa": 4.8, "gap_slope_with_log_volume_eV": -0.31, "least_direct_gap_slope_with_log_volume_eV": -0.94, "hydrostatic_bulk_modulus_GPa": 64.2}, "structure": {"cell": {"a": 8.679, "c": 6.221}, "sites": [["Sn", "4d", 0, 0.5, 0.25], ["Sn", "8h", 0.1482, 0.1657, 0], ["O", "8g", 0.3314, 0.8314, 0.25], ["O", "8h", 0.1002, 0.6245, 0]], "relaxed_in": "r²SCAN", "starting_structure": "a guess, made by putting other elements into another crystal's structure, and relaxing or resizing it with learned potentials"}, "ground_state": {"method": "r²SCAN", "program": "dft", "energy_above_hull_meV_per_atom": 38, "band_gap_eV": 1.85, "band_gap_with_spin_orbit_eV": 1.85, "magnetic_order": "none"}, "notes_on_the_results": {"notes": ["With 2% less and more volume (steps of 0.02 in ln V), and the shape and atoms relaxed, the pressure changes by +1.35 and −1.22 GPa, which is a bulk modulus of 64.2 GPa. Each 1% of volume changes a by 0.39% and c by 0.22%.", "The r²SCAN gap changes by +6 meV when squeezed and by −7 meV when stretched, so dE/d ln V is −0.31 eV and dE/dP is 4.8 meV per GPa.", "The least direct gap changes by +18 meV when squeezed and by −20 meV when stretched, so its dE/d ln V is −0.94 eV and its dE/dP is 14.6 meV per GPa.", "A slope of under 1 eV in the volume is within the method's error, so even its sign is unsure.", "The remaining notes are on the crystal's structure and ground state.", "The crystal's relaxation began in space group Pbam with 28 atoms in the primitive cell, and ended within 0.03 Å of the higher symmetry of space group P4_2/mbc."]}, "run_times": {"this_property": ["r²SCAN relaxation in a fixed cell, 6 runs (28 atoms, 72 k-points): from 11 s (2 steps) to 33 s (5 steps) on 16 vCPUs (AMD EPYC), summing to 2.3 min.", "r²SCAN single point with band energies, 3 runs (28 atoms, 24 k-points, bands at 47 k-points): 17 to 30 s each on 16 vCPUs (AMD EPYC), summing to 65 s.", "Together these used 54 vCPU-minutes."]}}